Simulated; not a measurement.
{"formula": "Sr2Ag4AuZn3", "space_group": "P-4m2", "property": "Mössbauer parameters", "of": {"nucleus": "197Au"}, "method": {"name": "r²SCAN", "program": "dft", "known_error": "Those of linear gold(I) were 11 to 38% too small, and those of square-planar gold(III) up to 1.9 mm/s off, most of all where the measured one is near zero."}, "notes": ["Spin–orbit coupling is left out, which can move the gradients at and beside Au. In our tests it moved some heavy elements' by next to nothing, and Bi's in Bi₂Se₃ by over half.", "The line was fitted to shifts from −1.47 to +2.45 mm/s, so one outside that range may be further off."], "values": {"sites": {"Au": {"isomer_shift_mm_per_s": null, "quadrupole_splitting_mm_per_s": 0.9, "Vzz_1e21_V_per_m2": 8.45, "asymmetry": 0, "Vzz_axis": "along c"}}}, "structure": {"cell": {"a": 4.608, "c": 10.414}, "sites": [["Sr", "2g", 0, 0.5, 0.2537], ["Ag", "1a", 0, 0, 0], ["Ag", "1b", 0.5, 0.5, 0], ["Ag", "2g", 0, 0.5, 0.6396], ["Au", "1c", 0.5, 0.5, 0.5], ["Zn", "1d", 0, 0, 0.5], ["Zn", "2g", 0, 0.5, 0.8834]], "relaxed_in": "r²SCAN", "starting_structure": "a calculated one from the Alexandria database"}, "ground_state": {"method": "r²SCAN", "program": "dft", "energy_above_hull_meV_per_atom": 83, "magnetic_order": "none"}, "notes_on_the_results": {"notes": ["The parameters are for atoms at rest. Velocities are for the γ ray of 77.3 keV. The splitting has the sign of eQVzz, for the ground level's tabulated quadrupole moment Q of +547 mb (Stone, IAEA, INDC(NDS)-0833, 2021).", "At Au the isomer shift comes out as +4.02 mm/s.", "By Löwdin's projections in the DFT code, Au's d orbitals hold 9.79 electrons, and dxy + dx²−y² − (dxz + dyz)/2 − dz² is +0.01, with z along the axis of Vzz. These counts move charge from anions to cations, so they compare only between sites with like neighbours, and to about 0.03 electron. A positive imbalance makes Vzz more positive, but uneven p orbitals, which aren't counted, often outweigh it.", "The isomer shift is against a source in Pt, from the density at the nucleus by a straight line that is fitted to the measured shifts of 12 sites. It misses those by nearly a fifth of their range, so the shift isn't given as a value."]}, "run_times": {"this_property": ["r²SCAN single point with electric field gradients (10 atoms, 1,800 k-points): 2.4 min on 4 vCPUs (Intel Xeon).", "r²SCAN single point with electric field gradients on a coarser k-mesh as a check (10 atoms, 800 k-points): 63 s on 4 vCPUs (Intel Xeon).", "r²SCAN single point (10 atoms, 384 k-points): 64 s on 4 vCPUs (Intel Xeon).", "Together these used 18 vCPU-minutes."]}}